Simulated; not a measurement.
{"formula": "Mg6GeO8", "space_group": "Fm-3m", "property": "Seebeck coefficient against doping and temperature", "of": {"carriers": "holes"}, "method": {"name": "Boltzmann equation at a constant relaxation time, on HSE06's bands with spin–orbit coupling, as our own script fitted them to its levels and r²SCAN's", "program": "The DFT code and BoltzTraP2 26.3.1"}, "notes": ["BoltzTraP2 interpolated the bands from 76 k-points that symmetry leaves distinct, and misses further points near the edges by about 2 meV.", "Each mass is that of one parabolic band with as many holes and the same conductivity or Seebeck coefficient.", "While one sign of carrier conducts, the coefficient depends on how the relaxation time changes with energy, and not on its length. The second set of values has scattering in proportion to the density of states, which in doped crystals missed measurements by more, nearly always falling short, and sometimes had the wrong sign.", "Doping only moves the Fermi level in the static crystal's bands, which is crude at 10²¹ per cm³. Phonon drag and polarons are left out, and whether the crystal can be so doped or so heated isn't calculated.", "The remaining notes are on the crystal's structure and ground state.", "The gap in r²SCAN is typically 20 to 30% too narrow, by our tests."], "caution": "Some of these results are doubtful; see the notes after them.", "structure": {"cell": {"a": 8.386}, "sites": [["Mg", "24d", 0, 0.25, 0.25], ["Ge", "4a", 0, 0, 0], ["O", "8c", 0.25, 0.25, 0.25], ["O", "24e", 0.2274, 0, 0]], "relaxed_in": "r²SCAN", "starting_structure": "a calculated one from the Alexandria database"}, "values": {"net_doping_per_cm3": [1e+18, 1e+19, 1e+20, 1e+21], "seebeck_coefficient_microvolt_per_K": {"300 K": [784, 586, 389, 197], "600 K": [858, 660, 462, 265], "900 K": [899, 701, 503, 305]}, "seebeck_coefficient_with_scattering_by_density_of_states_microvolt_per_K": {"300 K": [738, 540, 344, 161], "600 K": [814, 616, 417, 222], "900 K": [858, 659, 461, 264]}, "conductivity_over_relaxation_time_1e18_per_ohm_m_s": {"300 K": [0.0076, 0.076, 0.77, 8.0], "600 K": [0.0077, 0.077, 0.77, 7.7], "900 K": [0.0069, 0.069, 0.69, 6.8]}, "fermi_level_below_the_valence_band_top_eV": {"300 K": [-0.17, -0.11, -0.05, 0.02], "600 K": [-0.39, -0.27, -0.15, -0.02], "900 K": [-0.64, -0.46, -0.28, -0.09]}, "conductivity_mass_in_electron_masses": {"300 K": [3.7, 3.7, 3.7, 3.5], "600 K": [3.7, 3.7, 3.7, 3.7], "900 K": [4.1, 4.1, 4.1, 4.1]}, "seebeck_mass_in_electron_masses": {"300 K": [9.5, 9.5, 9.5, 9.3], "600 K": [8.4, 8.4, 8.4, 8.2], "900 K": [7.7, 7.7, 7.7, 7.6]}, "highest_power_factor_over_relaxation_time_1e10_W_per_m_K2_s": {"300 K": 31, "600 K": 54, "900 K": 64}, "doping_at_that_power_factor_per_cm3": {"300 K": 1e+21, "600 K": 1e+21, "900 K": 1e+21}, "seebeck_coefficient_at_that_power_factor_microvolt_per_K": {"300 K": 197, "600 K": 265, "900 K": 305}, "gap_of_these_bands_eV": 6.17}, "ground_state": {"method": "r²SCAN", "program": "dft", "energy_above_hull_meV_per_atom": 11, "magnetic_order": "none"}, "notes_on_the_results": {"notes": ["The bands are r²SCAN's, corrected by a fit to HSE06's own levels at 34 k-points. Near the edges the fit misses a point that is left out of it by about 7 meV, on average.", "The bands have a gap of 6.17 eV, against a gap of 5.14 eV in r²SCAN with spin–orbit coupling.", "Within 0.3 eV of their top, the valence bands have maxima at Γ (one valley, shared by 2 bands), at Γ (one valley, 0.04 eV lower), at X (3 valleys, 0.18 eV lower), at Γ (one valley, 0.20 eV lower) and further off at other points. Valleys with a barrier of under 15 meV between them count as one.", "The highest power factor is sought among the dopings of 10¹⁷ to 10²¹ per cm³ that give the coefficient the carriers' own sign, and leave the Fermi level within 0.5 eV of the gap. At 300, 600 and 900 K it is still rising at one of those limits."], "on_the_method": {"known_error": "In our only tests with gaps over 1 eV in r²SCAN, on three oxides and TiCoSb, whose gaps reach 2.2 eV, it fell short of all 14 measured coefficients, typically by a third."}}, "run_times": {"this_property": ["r²SCAN+SOC single point with band energies, 2 runs (15 atoms, 4×4×4 k-mesh): 10 s (bands at 20 k-points) and 17 s (bands at 70 k-points) on 16 vCPUs (AMD EPYC).", "r²SCAN+SOC single point with band energies, 2 runs (15 atoms, 4×4×4 k-mesh): 12 s (bands at 10 k-points) and 14 s (bands at 4 k-points) on 4 vCPUs (AMD EPYC).", "Gaussian-process model of a hybrid's correction to the bands, 3 runs: 1 s each on 4 vCPUs (AMD EPYC), summing to 3 s.", "HSE06+SOC single point with band energies, 2 runs (15 atoms, 3×3×3 k-mesh, light settings): 69 s (bands at 12 k-points) and 85 s (bands at 18 k-points) on 16 vCPUs (AMD EPYC).", "BoltzTraP2, band interpolation and Boltzmann transport (15 atoms, 12 bands, 76 irreducible k-points): 5 s on 4 vCPUs (AMD EPYC).", "BoltzTraP2, band interpolation and search for valleys (15 atoms, 12 bands, 76 irreducible k-points): 2 s on 4 vCPUs (AMD EPYC).", "Together these used 51 vCPU-minutes."]}}